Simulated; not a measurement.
{"material": "P6₃/mmc MnAs(10-11) on C2/m Sr₂Ru₃O₁₀(100)", "family": "joints between two conductors", "design": {"substrate": "Sr2Ru3O10", "film": "MnAs", "fit": 1}, "method": "Our DFT code. r²SCAN+rVV10 with PAW at 480 eV and a dipole correction, on two stoichiometric slabs that meet at one interface, in vacuum. Each slab is about 12 Å thick. The learned potential PET-MAD, with D3, thins the strained film, relaxes each slab's far face, and searches the placings of a few stored endings. It moves a magnetic metal, and some other magnets, only as a whole, and those thin as a usual metal does. For up to three pairs of endings, DFT then relaxes up to 6 Å on each side of the interface, with the rest of the film rigid, and the same atoms of each slab alone. The values are those of the pair with the highest work of separation less the cost of its two cuts, which is the potential's less what the bare slabs gain in DFT. The crystals were relaxed once beforehand in VASP's r²SCAN+rVV10, and PET-MAD ranked their faces.", "check_against_measurements": {"summary": "The works were compared with published values for 30 pairs. The 6 pairs of solid elements, whose values rest on estimated surface energies, were 0.27 J/m² off (root mean square), but the 24 of a metal on a carbide, nitride or boride, mostly measured as liquid drops and then raised by 28% (the median by which the solid metals' calculated surface energies exceed their liquids' measured surface tensions), were 1.3 J/m² too high on average, and their differences hardly beat predicting none (1.15 against 1.26 J/m²). The work functions of 41 faces, nearly all of elements, were 0.31 eV off, and 0.11 eV too low on average. Works between other compounds, and the distance, are unchecked. About a fifth of the library was added after this comparison: most of its magnets, ordered alloys and semimetals, every crystal of over 24 atoms, and those with Pr, Nd or a noble gas.", "properties": {"work of separation": {"bar": "missed, with an error in a change of 1.18 J/m², against a bar of 0.45 and 1.44 for predicting no change", "least_change_taken_as_resolved": "1.45 J/m²"}, "contact potential": {"bar": "missed, with an error in a change of 0.41 eV, against a bar of 0.30 and 0.82 for predicting no change", "least_change_taken_as_resolved": "0.45 eV"}}}, "no_result": "The electrons did not reach self-consistency.", "run_times": ["structure search with the learned potential PET-MAD and D3 (150 atoms): 306 s on 16 vCPUs (AMD EPYC).", "r²SCAN+rVV10 relaxation of a slab in our DFT code, 4 runs (60 to 150 atoms): 114 to 4,147 s each on 16 vCPUs (Intel Xeon).", "a step, with no result: 17,912 s on 60 vCPUs (Intel Xeon).", "r²SCAN+rVV10 single point of a slab in our DFT code, 2 runs (60 to 90 atoms): 196 to 224 s each on 16 vCPUs (Intel Xeon)."]}